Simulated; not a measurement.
{"formula": "KCe2Se3", "space_group": "P6_3/mmc", "property": "Bader charges", "method": {"name": "r²SCAN+rVV10, with Bader's analysis of the density", "program": "our DFT code", "known_error": "In our tests on over 100 crystals, our DFT code's and VASP's mean charges of an element differed by 0.01 e in the median, and by about 0.3 e at most, in perchlorates, where our DFT code's match a calculation with all the electrons."}, "notes": ["Sites are numbered by element in the order of the structure's list, and are given only where an element's atoms differ by 0.05 e or more.", "A Bader charge is not an oxidation state: in a salt it's usually smaller, and in an alloy it also counts how the atoms share the space.", "Our own script averages the atoms' charges, and gives any maximum of the density on a bond between two like atoms of a non-metal or metalloid to those atoms.", "Electrons between the atoms, as in an electride, count as an atom's unless the density has a maximum there.", "The remaining notes are on the crystal's structure and ground state.", "r²SCAN leaves the 4f electron of trivalent Ce at the Fermi level, which can make an insulator a metal. A partly filled 4f shell has several states in r²SCAN, and a calculation can end in one that is up to 0.1 eV per atom above the lowest.", "r²SCAN+rVV10 can give a metal moments that are too large, or that the real one lacks, and can choose the wrong order."], "caution": "The crystal's structure or ground state is in some doubt; see the notes after the results.", "structure": {"cell": {"a": 4.292, "c": 22.348}, "sites": [["K", "2b", 0, 0, 0.25], ["Ce", "4f", "1/3", "2/3", 0.0791], ["Se", "2a", 0, 0, 0], ["Se", "4f", "1/3", "2/3", 0.6522]], "relaxed_in": "r²SCAN+rVV10", "starting_structure": "a calculated one from the Alexandria database"}, "values": {"mean_charges_e": {"K": 0.8, "Ce": 1.66, "Se": -1.37}, "charges_of_unlike_sites_e": {"Se1": -1.47, "Se2": -1.33}, "mean_basin_volumes_Å3": {"K": 21.9, "Ce": 22.1, "Se": 37.2}}, "ground_state": {"method": "r²SCAN+rVV10", "program": "our DFT code", "energy_above_hull_meV_per_atom": 18, "magnetic_order": "antiferromagnetic", "kind_of_order_is_decided_in_this_method": false}, "notes_on_the_results": {"notes": ["The remaining notes are on the crystal's structure and ground state.", "The magnetic order is undecided, since the states that were compared may fill their orbitals differently."]}, "run_times": {"this_property": ["Our DFT code, r²SCAN+rVV10 single point with Bader charges (24 atoms, 144 k-points, spin-polarised): 3.4 min on 16 vCPUs (Intel Xeon)."]}}